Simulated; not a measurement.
{"formula": "Mg3NiPt2In3", "space_group": "P-62m", "property": "orbital make-up of the electronic states", "method": {"name": "r²SCAN, with Löwdin's projections of the states", "program": "our DFT code", "known_error": "In our tests on 61 crystals, our DFT code and VASP agreed within 0.05 eV on a centre and 1 point on a share nine times in ten, but another choice of orbitals often changes a share by 10 to 60% of itself, and typically moves a centre by 0.1 eV, or by 0.3 for an early metal's d and 0.7 for a metal's p."}, "notes": ["Our DFT code projects the states on free atoms' orbitals, made orthogonal by Löwdin's method, and our own script averages over energy, so counts and shares are approximate.", "A shell's centre is the mean energy of the middle 80% of its filled states, over all its element's atoms, and its marks are the means around their 10% and 90% points. Its count includes its share of the bonds, so a formally empty shell has one too.", "Energies are from the Fermi level, and states are counted down to −12 eV, or −17 for In 5s and In 5p. A shell may have gaps between its marks, so its centre is a mean and needn't be a level. Weight in a distant band can pull a mark far out, and the centre too.", "Densities of states are of both spins, and are converged to about 5%, except beside narrow peaks and in dips. Those at the Fermi level are averaged over about 0.1 eV, so beside a steep edge they take in its tail.", "The rest of the states lies in shells that aren't named, such as most elements' outer s, or in no orbital, as between the atoms. Most metals' empty p shells aren't projected on, so their neighbours' counts and shares take in part of that weight.", "These states are calculated without spin–orbit coupling, which would split In 5p and Pt 5d."], "structure": {"cell": {"a": 7.519, "c": 3.298}, "sites": [["Mg", "3f", 0.3949, 0, 0], ["Ni", "1a", 0, 0, 0], ["Pt", "2d", "1/3", "2/3", 0.5], ["In", "3g", 0.7322, 0, 0.5]], "relaxed_in": "r²SCAN", "starting_structure": "a calculated one from the Alexandria database"}, "values": {"filled_shells": {"Ni 3d": {"electrons_per_atom": 9.0, "centre_eV": -1.76, "lower_mark_eV": -2.8, "upper_mark_eV": -0.9}, "Pt 5d": {"electrons_per_atom": 9.3, "centre_eV": -3.17, "lower_mark_eV": -4.4, "upper_mark_eV": -1.9}, "In 5s": {"electrons_per_atom": 1.3, "centre_eV": -5.9, "lower_mark_eV": -8.7, "upper_mark_eV": -1.6}, "In 5p": {"electrons_per_atom": 2.6, "centre_eV": -3.36, "lower_mark_eV": -6.9, "upper_mark_eV": -0.5}}, "states_at_the_fermi_level_per_eV_per_atom": 0.3, "mean_states_per_eV_per_atom_in_ranges_from_the_fermi_level": {"−1.5 to 0 eV": 0.51, "−0.3 to 0 eV": 0.34, "0 to 0.3 eV": 0.31, "0 to 1.5 eV": 0.31}, "shares_at_the_fermi_level_percent": {"In 5p": 44, "Ni 3d": 13, "Pt 5d": 12, "In 5s": 9, "the rest": 22}, "states_at_the_fermi_level_per_eV_per_atom_of_its_element": {"Ni 3d": 0.35, "Pt 5d": 0.16, "In 5s": 0.079, "In 5p": 0.41}}, "ground_state": {"method": "r²SCAN", "program": "our DFT code", "energy_above_hull_meV_per_atom": 52, "magnetic_order": "none"}, "notes_on_the_results": {"notes": ["Within 1.5 eV of the Fermi level the density of states, per eV and atom and averaged over about 0.1 eV, is highest (1.31) at the lower end of that range. Within 1.5 eV of the Fermi level it is lowest (0.25) at the upper end of that range."]}, "run_times": {"this_property": ["Our DFT code, r²SCAN single point with density of states (9 atoms, 396 k-points, 2,000-point k-mesh for the density of states): 22 s on 16 vCPUs (AMD EPYC)."]}}